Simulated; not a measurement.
{"formula": "Be2GeCl6", "space_group": "C2/c", "property": "refractive index and optical absorption", "method": {"name": "r²SCAN by independent particles, moved to HSE06's gap, without excitons, local fields, phonons or spin–orbit coupling", "program": "dft", "known_error": "In our tests on 54 crystals with direct gaps over 1.2 eV, it missed the refractive index measured below the gap by 3% on average, while Abbe numbers were about a quarter too high, and absorption near the edge was often only half the measured."}, "notes": ["The onsets rest on HSE06's gap, which is too narrow in such halides, and leave out excitons, which lower a real edge and so take back part of that error. In our tests on five, that gap lay from 1.5 eV under the measured edge of absorption to 0.3 above it.", "Coordinates of k are in the reciprocal axes of the conventional cell.", "The remaining notes are on the crystal's structure and ground state.", "The gap of a halide in r²SCAN is typically 25 to 35% too narrow, by our tests."], "structure": {"cell": {"a": 12.117, "b": 11.405, "c": 6.034, "beta": 102.11}, "sites": [["Be", "8f", 0.1988, 0.0773, 0.3034], ["Ge", "4e", 0, 0.3642, 0.25], ["Cl", "8f", 0.1217, 0.2214, 0.1263], ["Cl", "8f", 0.1344, 0.4022, 0.6615], ["Cl", "8f", 0.1459, 0.0657, 0.6018]], "relaxed_in": "r²SCAN", "starting_structure": "a calculated one from the Alexandria database"}, "values": {"refractive_index_at_long_wavelengths": 1.87, "electronic_permittivity": 3.51, "refractive_index_at_589_nm": 1.92, "refractive_index_at_589_nm_by_polarisation": {"at 35° from c": 1.89, "along b": 1.91, "at 47° from a": 1.96}, "birefringence_at_long_wavelengths": 0.053, "birefringence_at_589_nm": 0.065, "abbe_number": 26, "onset_of_direct_absorption_at_1_per_μm_eV": 4.8, "onset_above_band_gap_eV": 0.49, "onset_of_direct_absorption_at_10_per_μm_eV": 4.88, "direct_absorption_at_589_nm_per_μm": 0, "efficiency_of_an_ideal_solar_cell_0.5_μm_thick_by_direct_absorption_percent": 0.0}, "ground_state": {"method": "r²SCAN", "program": "dft", "energy_above_hull_meV_per_atom": 58, "magnetic_order": "none"}, "notes_on_the_results": {"notes": ["Every transition is moved up by 0.65 eV, which makes the least direct gap 4.31 eV, as in HSE06. That is also its band gap.", "The transition across r²SCAN's least direct gap, at the zone-boundary point k = (1, 0, 0), is forbidden or nearly so: its Kane energy 2|p|²/m is under 0.01 eV. The first transition at that point whose mean Kane energy is 1 eV or more lies 0.57 eV higher.", "Direct absorption that is under 1 per μm, but can still matter in a thick piece, begins at the least direct gap of 4.31 eV.", "Some polarisation reaches 1 per μm at 4.67 eV, and at 4.87 eV all of them do, a spread of 0.20 eV. The first polarisation lies along b and the last nearly perpendicular to the bc plane, 90° apart.", "Up to 11 eV, the mean ε₂, smoothed by 0.1 eV, has peaks of 3.8 at 5.8 eV and 3.8 at 6.8 eV."]}, "run_times": {"this_property": ["HSE06 single point with band energies (18 atoms, 12 k-points, bands at 3 k-points): 17 s on 16 vCPUs (Intel Xeon).", "r²SCAN single point with independent-particle optics (18 atoms, 40 k-points, 20-point k-mesh for the optics, 136 bands, k·p interpolation between the k-points): 44 s on 4 vCPUs (Intel Xeon).", "r²SCAN single point with independent-particle optics (18 atoms, 40 k-points, 1 k-point for the optics, 40 empty bands): 17 s on 4 vCPUs (Intel Xeon).", "Together these used 8.6 vCPU-minutes."]}}